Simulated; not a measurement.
{"formula": "CeNCl", "space_group": "P4/nmm", "property": "electric field gradients and quadrupole couplings", "method": {"name": "r²SCAN", "program": "dft", "known_error": "In our tests on 74 crystals, 83 quadrupole couplings of various elements lay typically 10% from the measured ones, and within 25% four times in five, though small ones can be far off."}, "notes": ["The gradients are for atoms at rest. Vzz is the tensor's principal value of largest size. A coupling is the size of eQVzz/h, for the isotope's tabulated quadrupole moment Q (Stone, IAEA, INDC(NDS)-0833, 2021).", "Spin–orbit coupling is left out, which can move the gradients at and beside Ce. In our tests it moved some heavy elements' by next to nothing, and Bi's in Bi₂Se₃ by over half.", "The remaining notes are on the crystal's structure and ground state.", "The gap in r²SCAN is typically 20 to 30% too narrow, by our tests."], "structure": {"origin_choice": 2, "cell": {"a": 3.947, "c": 6.995}, "sites": [["Ce", "2c", 0.25, 0.25, 0.1642], ["N", "2a", 0.75, 0.25, 0], ["Cl", "2c", 0.25, 0.25, 0.6298]], "relaxed_in": "r²SCAN", "starting_structure": "a calculated one, made by putting other elements into a structure from the Materials Project or the Crystallography Open Database and relaxing it with the learned potential PET-OMat"}, "values": {"sites": {"Ce": {"Vzz_1e21_V_per_m2": 11.1, "asymmetry": 0.0}, "N": {"Vzz_1e21_V_per_m2": 0.34, "asymmetry": 0.0, "isotope": "14N", "quadrupole_coupling_size_MHz": 0.169, "highest_NQR_line_MHz": 0.127}, "Cl": {"Vzz_1e21_V_per_m2": -0.83, "asymmetry": 0.0, "Vzz_axis": "along c (towards a neighbouring Ce)", "isotope": "35Cl", "quadrupole_coupling_size_MHz": 1.63, "highest_NQR_line_MHz": 0.816}}}, "ground_state": {"method": "r²SCAN", "program": "dft", "energy_above_hull_meV_per_atom": 0, "magnetic_order": "none"}, "notes_on_the_results": {"notes": ["By Löwdin's projections, Cl's p orbital along the axis of Vzz holds 1.81 electrons, and the two across it 1.81 each on average. These counts move charge from anions to cations, so they compare only between sites with like neighbours, and to about 0.03 electron. In our tests an imbalance of under 0.2 electron followed the gradient poorly."]}, "run_times": {"this_property": ["r²SCAN single point with electric field gradients (6 atoms, 384 k-points): 8 s on 4 vCPUs (AMD EPYC).", "r²SCAN single point (6 atoms, 384 k-points): 8 s on 4 vCPUs (AMD EPYC).", "Together these used 64 vCPU-seconds."]}}